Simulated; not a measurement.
{"title": "The residual resistivity of RhAl (CsCl type) with Ru on sites of Rh, 2.8 for each 100 of all its sites, which is 6% of its Rh sites", "composition, at.%": {"Rh": 47.2, "Al": 50.0, "Ru": 2.8}, "the perfect crystal": "RhAl (CsCl type), Pm-3m (221)", "series": ["The residual resistivity of RhAl (CsCl type) with Ru on sites of Rh", "The residual resistivity of RhAl (CsCl type) with defects, about 3 for each 100 of all the crystal's sites", "The residual resistivity of aluminides with Ru on sites of the other element, about 3 for each 100 of all the crystal's sites"], "method": "The Kubo–Greenwood formula, summed by our own script on the levels and velocities of plane-wave PAW DFT in VASP 6.6.1, in r²SCAN, PBEsol and LDA, all on structures that PBEsol relaxed at 400 eV on 2×2×2 k-points. Each method has one self-consistent run on each cell, on 8 other inequivalent k-points, at 400 eV, with a Gaussian smearing of 0.1 eV and the PBE PAW datasets Al, Ru and Rh. The runs have no spin, and no moments were tried. A periodic cell conducts perfectly by itself, so each one's conductivity, as a mean over directions, was summed with an added scattering rate η of 0.1 to 0.5 eV (a Lorentzian's half width), and fitted to 1/(ρ + aη) + cη. The result is the cells' mean ρ, and the extrapolation is our own. The atoms are at rest, so it leaves out phonons, as well as grain boundaries, surfaces, spin–orbit coupling and localisation beyond the cell.", "structures found by": "Three supercells of different shapes each had 106 Rh and 106 Al sites. In each, 6 random Rh atoms were replaced by Ru. Each cell was shaken and relaxed on the learned potential PET-MAD, and PBEsol then relaxed its atoms and its cell. The disorder is frozen in, and wasn't annealed. We didn't calculate whether the crystal would hold so much, or would hold it in this form, so a real film may instead have other defects, clusters or a second phase.", "our tests": "We compared about 680 of our results with about 3 defects for each 100 sites, in PBEsol, with the dilute limit by another method and program, which they needn't match exactly. In hosts with ample carriers, about 530 defects with no spin gave a median of 0.99 times that limit, with four fifths between 0.78 and 1.22 times, and all between 0.3 and 2.5. Another 70 weak scatterers, whose limit is under 5 µΩ·cm, gave 0.8 to 2.3 times, and 34 that were run with spin 0.2 to 1.9. In semimetals and other hosts with few carriers, 46 gave 0.1 to 3.3 times. That leaves out the cases that we call unresolved and ten whose guests lay in another place, and no larger amount was compared. The functionals share these errors, so their spread is no bound on them.", "lab check": "This method narrowly passed its lab check on crystals. r²SCAN (or PBEsol, for three with moments) was off by a factor of 1.32 on average, where our limit for passing is 1.35, against the measured residual resistivities of 21 crystals with 2 to 26% of vacancies or solutes. It gave 0.6 to 1.3 times the measured value, but 3.5 times for one nitride whose perfect crystal is unstable. It put in the right order all ten pairs that differ only in amount, and whose measured values differ by over 20%. None had interstitials or exchanged atoms, and none was of NiAl, TiN, Ru, Mo, Rh or Ir.", "doubts": ["The perfect crystal should give zero, but gives 0.66 µΩ·cm in r²SCAN, 0.73 µΩ·cm in PBEsol and 0.71 µΩ·cm in LDA, as the fit can take low transitions between a crystal's own bands for scattering. This value may be too high by about as much.", "Some of these results are doubtful; see the notes after them."], "the methods' range, as % of their mean": 8, "each element's rough share of the states at the Fermi level within the atoms' spheres, in r²SCAN, %": {"Rh": 90, "Al": 5, "Ru": 5}, "the first cell": {"vectors, Å": [[-0.002, -11.887, 5.942], [2.972, -5.949, -11.895], [14.857, 2.976, 2.973]], "atoms, Å": [["Al", 4.47, -10.39, -7.42], ["Al", 4.46, -16.35, -4.47], ["Al", 4.47, -13.37, -4.48], ["Al", 4.46, -13.37, -1.5], ["Al", 4.48, -10.4, -4.49], ["Al", 4.46, -10.4, -1.49], ["Al", 4.47, -10.41, 1.5], ["Al", 4.46, -10.42, 4.45], ["Al", 4.46, -7.45, -7.44], ["Al", 4.47, -7.44, -4.48], ["Al", 4.45, -7.43, -1.49], ["Al", 4.46, -7.43, 1.49], ["Al", 4.44, -7.42, 4.47], ["Al", 4.46, -4.46, -7.44], ["Al", 4.46, -4.46, -4.47], ["Al", 4.46, -4.46, -1.49], ["Al", 4.46, -4.46, 1.49], ["Al", 7.4, -10.4, -7.41], ["Al", 4.47, -13.36, 1.49], ["Al", 4.47, -1.48, -1.5], ["Al", 4.47, -1.48, 1.5], ["Al", 7.44, -16.36, -4.45], ["Al", 7.41, -13.36, -4.48], ["Al", 7.42, -13.37, -1.49], ["Al", 7.4, -10.4, -4.49], ["Al", 7.43, -10.4, -1.49], ["Al", 7.41, -10.41, 1.5], ["Al", 7.41, -10.41, 4.45], ["Al", 7.43, -7.43, -7.43], ["Al", 7.41, -7.44, -4.47], ["Al", 7.43, -7.43, -1.49], ["Al", 7.42, -7.43, 1.49], ["Al", 7.43, -7.43, 4.46], ["Al", 10.4, -13.38, -4.47], ["Al", 7.44, -4.47, -7.44], ["Al", 7.42, -4.46, -4.46], ["Al", 7.43, -4.46, -1.49], ["Al", 7.43, -4.45, 1.49], ["Al", 10.4, -10.4, -7.44], ["Al", 7.41, -13.36, 1.49], ["Al", 7.41, -1.47, -1.5], ["Al", 7.41, -1.47, 1.5], ["Al", 10.39, -7.42, -7.44], ["Al", 10.38, -4.47, -10.39], ["Al", 10.39, -13.37, -1.49], ["Al", 10.4, -10.4, -4.47], ["Al", 10.4, -10.4, -1.49], ["Al", 10.4, -10.4, 1.48], ["Al", 10.4, -10.4, 4.46], ["Al", 10.4, -7.43, -4.46], ["Al", 10.39, -7.43, -1.49], ["Al", 10.4, -7.43, 1.48], ["Al", 10.4, -7.43, 4.46], ["Al", 13.37, -13.38, -4.47], ["Al", 10.38, -4.47, -7.44], ["Al", 10.39, -4.46, -4.46], ["Al", 10.39, -4.46, -1.49], ["Al", 10.4, -4.45, 1.48], ["Al", 10.4, -4.45, 4.46], ["Al", 10.4, -1.49, -4.46], ["Al", 10.4, -1.48, -1.49], ["Al", 10.4, -1.48, 1.49], ["Al", 13.37, -7.43, -7.44], ["Al", 10.4, 1.49, 1.48], ["Al", 13.37, -13.38, -1.49], ["Al", 13.37, -10.4, -4.47], ["Al", 13.37, -10.4, -1.49], ["Al", 13.37, -10.4, 1.48], ["Al", 13.37, -10.4, 4.45], ["Al", 13.37, -7.43, -4.46], ["Al", 13.37, -7.43, -1.49], ["Al", 13.37, -7.43, 1.48], ["Al", 13.37, -7.43, 4.46], ["Al", 13.37, -7.43, 7.43], ["Al", 13.37, -4.46, -7.44], ["Al", 13.38, -4.45, -4.45], ["Al", 13.38, -4.45, -1.5], ["Al", 13.37, -4.45, 1.48], ["Al", 13.38, -4.45, 4.46], ["Al", 16.34, -10.4, -4.46], ["Al", 13.38, -1.5, -4.46], ["Al", 13.39, -1.5, -1.5], ["Al", 13.37, -1.48, 1.48], ["Al", 13.39, -1.47, 4.47], ["Al", 13.37, 1.49, 1.48], ["Al", 16.36, -4.47, -7.42], ["Al", 16.34, -13.38, -1.49], ["Al", 16.34, -10.4, -1.49], ["Al", 16.35, -10.4, 1.48], ["Al", 1.48, -13.38, 1.48], ["Al", 16.35, -7.42, -4.47], ["Al", 16.34, -7.43, -1.49], ["Al", 1.49, -10.4, -1.49], ["Al", 1.48, -10.4, 1.48], ["Al", 1.49, -10.41, 4.46], ["Al", 16.34, -4.46, -4.46], ["Al", 16.33, -4.45, -1.5], ["Al", 1.49, -7.43, -1.49], ["Al", 1.49, -7.43, 1.49], ["Al", 4.47, -13.37, -7.42], ["Al", 16.34, -1.49, -4.45], ["Al", 1.48, -4.47, -4.48], ["Al", 1.49, -4.46, -1.49], ["Al", 1.48, -4.44, 1.5], ["Al", 1.49, -1.49, -1.49], ["Al", 4.45, -7.45, -10.4], ["Ru", 2.97, -8.92, -8.92], ["Ru", 5.94, -11.91, -5.96], ["Ru", 5.94, -11.89, 2.97], ["Ru", 5.95, -8.9, -5.95], ["Ru", 8.91, -5.95, -8.91], ["Ru", 14.86, -2.97, -2.98], ["Rh", 0.0, -5.96, 2.97], ["Rh", 14.85, 2.97, 2.97], ["Rh", 2.97, -14.87, -5.95], ["Rh", 2.97, -14.86, -2.98], ["Rh", 2.95, -11.9, -5.95], ["Rh", 2.97, -11.89, -2.98], ["Rh", 2.97, -11.88, -0.01], ["Rh", 2.95, -11.89, 2.97], ["Rh", 2.95, -8.92, -5.93], ["Rh", 2.97, -8.92, -2.98], ["Rh", 2.97, -8.92, 0.0], ["Rh", 2.97, -8.92, 2.97], ["Rh", 2.97, -5.93, -8.92], ["Rh", 2.98, -5.94, -5.95], ["Rh", 2.98, -5.95, -2.98], ["Rh", 2.97, -5.94, 0.0], ["Rh", 2.97, -5.95, 2.95], ["Rh", 2.98, -2.96, -5.95], ["Rh", 2.97, -2.98, -2.98], ["Rh", 2.98, -2.97, -0.01], ["Rh", 2.96, -0.01, 0.0], ["Rh", 5.95, -14.9, -5.95], ["Rh", 5.94, -14.86, -2.98], ["Rh", 5.94, -11.89, -2.96], ["Rh", 5.94, -11.89, -0.02], ["Rh", 5.96, -8.92, -8.94], ["Rh", 5.94, -8.91, -2.95], ["Rh", 5.94, -8.91, 0.0], ["Rh", 5.94, -8.9, 2.98], ["Rh", 5.94, -8.91, 5.95], ["Rh", 5.93, -5.94, -8.92], ["Rh", 5.94, -5.92, -5.95], ["Rh", 5.94, -5.95, -2.97], ["Rh", 5.94, -5.95, 0.0], ["Rh", 5.94, -5.94, 2.98], ["Rh", 5.95, -2.97, -5.95], ["Rh", 5.94, -2.99, -2.98], ["Rh", 5.94, -2.98, 0.0], ["Rh", 5.95, -2.99, 2.98], ["Rh", 5.94, 0.0, 0.0], ["Rh", 8.91, -14.84, -2.98], ["Rh", 8.94, -11.89, -5.95], ["Rh", 8.91, -11.88, -2.98], ["Rh", 8.91, -11.88, -0.01], ["Rh", 8.93, -11.89, 2.97], ["Rh", 8.94, -8.92, -5.95], ["Rh", 8.91, -8.92, -2.97], ["Rh", 8.91, -8.92, 0.0], ["Rh", 8.92, -8.91, 2.97], ["Rh", 8.91, -8.92, 5.94], ["Rh", 8.92, -5.94, -5.93], ["Rh", 8.91, -5.95, -2.97], ["Rh", 8.91, -5.94, 0.0], ["Rh", 8.92, -5.94, 2.97], ["Rh", 8.91, -2.96, -5.94], ["Rh", 8.91, -2.97, -2.97], ["Rh", 8.91, -2.96, 0.0], ["Rh", 8.92, -2.97, 2.97], ["Rh", 8.92, 0.0, 0.0], ["Rh", 11.88, -14.86, -2.98], ["Rh", 11.89, -11.89, -5.95], ["Rh", 11.89, -11.89, -2.98], ["Rh", 11.89, -11.89, -0.01], ["Rh", 11.88, -11.88, 2.96], ["Rh", 11.89, -8.91, -5.95], ["Rh", 11.88, -8.92, -2.98], ["Rh", 11.88, -8.91, -0.01], ["Rh", 11.89, -8.91, 2.97], ["Rh", 11.88, -8.92, 5.94], ["Rh", 11.9, -5.94, -8.92], ["Rh", 11.89, -5.94, -5.94], ["Rh", 11.88, -5.95, -2.97], ["Rh", 11.89, -5.94, -0.01], ["Rh", 11.89, -5.94, 2.97], ["Rh", 11.89, -5.94, 5.94], ["Rh", 11.88, -2.97, -5.96], ["Rh", 11.87, -2.97, -2.98], ["Rh", 11.88, -2.97, 0.0], ["Rh", 11.89, -2.97, 2.98], ["Rh", 11.89, 0.0, -0.01], ["Rh", 11.89, 0.0, 2.97], ["Rh", 14.86, -14.87, -2.98], ["Rh", 14.85, -11.89, -2.98], ["Rh", 14.86, -11.88, -0.01], ["Rh", 14.86, -11.87, 2.96], ["Rh", 14.85, -8.92, -5.95], ["Rh", 14.85, -8.92, -2.98], ["Rh", 14.85, -8.91, -0.01], ["Rh", 14.85, -8.91, 2.96], ["Rh", 14.85, -8.91, 5.94], ["Rh", 14.84, -5.95, -5.95], ["Rh", 14.84, -5.96, -2.98], ["Rh", 14.85, -5.94, 0.0], ["Rh", 14.86, -5.94, 2.97], ["Rh", 14.86, -5.94, 5.95], ["Rh", 14.85, -2.97, -5.97], ["Rh", 14.86, -2.97, 0.01], ["Rh", 14.86, -2.97, 2.97], ["Rh", 14.86, 0.0, -0.01], ["Rh", 14.86, 0.0, 2.95]]}, "notes_on_the_results": {"doubts": ["In r²SCAN, PBEsol and LDA a higher range of η moves the value by over 20%."]}, "run_times": ["relaxations with the learned potential PET-MAD, and not DFT, 4 runs (212 atoms): 30 to 42 s each on 4 vCPUs (AMD EPYC).", "PBEsol relaxation, in VASP, 4 runs (212 atoms): 643 to 997 s each on 32 vCPUs (AMD EPYC).", "r²SCAN single point with optical matrix elements, in VASP, 6 runs (212 atoms): 1,139 to 4,387 s each on 32 vCPUs (AMD EPYC, Intel Xeon).", "PBEsol single point with optical matrix elements, in VASP, 6 runs (212 atoms): 793 to 2,042 s each on 32 vCPUs (AMD EPYC, Intel Xeon).", "LDA single point with optical matrix elements, in VASP, 6 runs (212 atoms): 850 to 1,791 s each on 32 vCPUs (AMD EPYC, Intel Xeon)."]}